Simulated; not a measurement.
{"material": "amorphous SiO₂/largely crystalline HfO₂ with an oxide layer of 75% Ce and 25% Sc", "family": "dipole layers between amorphous silica and largely crystalline hafnia", "design": {"dopant": "Ce", "codopant": "Sc", "share": 25}, "added_cations_1e14_per_cm2": {"Ce": 5.44, "Sc": 1.81}, "method": "Learned potentials made this structure. NEP89 quenched the two films, and PET-MAD relaxed them, and then, with every mass set to 25 u, melted the middle of the stack at 5000 K, held it at 3200 K for 4.5 ps, cooled it to 1400 K in 9 ps and then to 100 K, and relaxed it. r²SCAN at 500 eV (PAW, Γ point, dipole correction) then relaxed it for up to 12 steps, towards 0.12 eV/Å. Atoms tagged 0 stayed where the potentials put them, and those tagged 2 moved as one body. The undoped stacks' and crystalline oxides' values were calculated beforehand in the DFT code, with the same PAW files. A threshold shift is the vacuum step of a blank, which is the same stack with a layer of HfO₂, less this stack's.", "check_against_measurements": "This method missed its check: for six elements, differences between mean shifts were 0.32 V off, where 0.25 was allowed and predicting no change gives 0.44. That supports a large change's direction, and not its size. The other quantities are unchecked. No measured shift was compared for Ce. Measured with Sc alone, in other stacks: −0.05 V for a whole film of its oxide, with fixed charge taken out (Adachi et al., ECS Transactions 11(4), 157, 2007).", "limits": "There is no silicon channel, gate metal or fixed charge, and the layer was put at the interface by hand. The potentials have no explicit long-range electrostatics. PET-MAD's energies favour large dipoles more than r²SCAN's do, so it probably exaggerates differences between layers. The slab's free faces can set its gap. The melt's height is fixed by an assumed volume for each oxide, which the added thickness mostly repeats.", "note": "This is one small glass. Its step scatters from glass to glass by 0.6 to 1.2 V, depending on the layer, so only the mean of many is a prediction. A state's shares are as the DFT code divides it among the atoms, and another division would give other shares.", "zero_of_the_shifts": "The blank only adds HfO₂ to HfO₂, which should shift nothing, yet its vacuum step lies 0.26 ± 0.05 V from that of the stack with no layer, for an unknown cause. So the zero of these shifts is unsure by about that much, and those from the blank were mostly more negative than the measured ones.", "threshold_shift_of_all_cells_V": {"mean": -0.376, "standard_error": 0.057, "cells": 125, "mean_from_the_stack_with_no_layer": -0.111}, "r2SCAN": {"vacuum_step_hafnia_less_silica_eV": -1.302, "slab_gap_eV": 1.873, "highest_filled_state_shares": {"O": 0.95, "Si": 0.0, "Hf": 0.04, "Ce": 0.01, "Sc": 0.0}, "lowest_empty_state_shares": {"O": 0.04, "Si": 0.0, "Hf": 0.0, "Ce": 0.96, "Sc": 0.0}, "threshold_shift_V": 0.333, "largest_force_left_eV_per_angstrom": 0.468, "dopants": {"Ce": {"effective_coordination_number": 5.1, "oxygen_bond_angstrom": 2.223, "share_of_its_oxygens_on_Si": 0.35, "share_of_its_oxygens_on_Hf": 0.65}, "Sc": {"effective_coordination_number": 5.14, "oxygen_bond_angstrom": 2.06, "share_of_its_oxygens_on_Si": 0.64, "share_of_its_oxygens_on_Hf": 0.64}}, "Si_O_Si_bridges": 40, "oxygens_on_one_Si": 16, "O_O_bonds": 0}, "structure_from_the_learned_potentials": {"cell_angstrom": [10.5, 10.5, 29.0], "elements": "O O O Si O O Si O O Si Si Si O O Si Si O Si O Si O Si Si Si O O Si O Si O O O Si Si O O Si O O Si O O Si O O O O O O O O O O Si O Si Si O O Si O O O O O O O O Si O O O O Hf Hf O O O O O O O O Hf Hf O O Hf O O O Hf O O O O Hf Hf O O O O Hf O Hf O O O Hf O Hf Hf O O O O O Hf Hf Hf O O O Hf Hf O O Hf O Hf O O O Hf O Hf O O O O Hf O Hf O Ce O O O O O O O Sc O Ce O Ce O O Ce O Ce Ce O O Sc O", "tags": "01101111001111000100001000001101110101111011110100001100111001111000101021211221222121121211111111222211122221221211122112212211122222112112221111111111111111111111111", "positions_angstrom": [[9.99, 1.163, 5.66], [6.814, 0.993, 11.411], [1.089, 6.965, 13.557], [6.334, 0.602, 7.45], [10.471, 8.484, 9.576], [9.691, 5.343, 12.358], [9.533, 4.114, 13.408], [0.317, 10.122, 11.762], [8.33, 4.993, 8.153], [7.31, 4.896, 9.417], [1.116, 2.811, 9.09], [4.515, 8.858, 10.15], [8.383, 9.484, 10.717], [0.89, 1.73, 13.965], [10.016, 8.405, 8.041], [2.273, 7.023, 7.27], [2.165, 5.665, 6.372], [0.265, 6.539, 12.23], [5.89, 4.426, 8.736], [10.462, 2.546, 6.449], [2.137, 4.033, 8.441], [7.879, 7.685, 6.227], [3.738, 3.782, 11.652], [8.198, 4.75, 6.536], [9.816, 9.944, 7.54], [5.176, 10.099, 6.898], [4.969, 8.501, 7.12], [7.59, 0.715, 6.431], [9.226, 2.867, 10.764], [7.147, 6.204, 10.343], [8.616, 7.689, 7.664], [3.874, 2.556, 10.595], [1.644, 3.155, 14.02], [9.954, 9.093, 10.967], [2.608, 6.528, 8.795], [7.947, 3.752, 10.376], [9.007, 10.452, 6.215], [1.817, 7.509, 16.021], [3.632, 5.211, 10.904], [7.696, 0.408, 10.226], [2.874, 0.71, 12.198], [3.49, 7.952, 6.675], [0.642, 7.692, 14.949], [9.716, 7.745, 11.888], [0.173, 3.434, 10.278], [5.71, 9.512, 17.968], [8.546, 9.016, 5.463], [0.422, 9.527, 17.744], [6.987, 0.029, 8.815], [0.841, 7.789, 7.319], [8.214, 6.169, 5.693], [1.482, 3.083, 6.088], [3.372, 7.891, 10.815], [3.827, 9.77, 16.126], [6.249, 7.796, 6.382], [5.566, 3.624, 7.337], [2.75, 6.464, 10.382], [9.694, 7.13, 15.44], [1.857, 1.482, 9.657], [2.477, 4.132, 6.856], [10.492, 2.224, 8.032], [9.214, 2.806, 12.436], [5.736, 8.79, 11.195], [3.937, 10.37, 9.941], [2.418, 3.534, 12.606], [5.664, 2.043, 7.65], [4.088, 3.887, 6.709], [4.992, 8.235, 8.709], [3.125, 1.104, 10.64], [6.736, 4.058, 6.289], [1.283, 6.298, 11.041], [9.41, 3.754, 6.106], [3.897, 9.637, 21.523], [9.478, 9.655, 19.385], [2.484, 4.393, 22.008], [0.039, 0.92, 19.471], [2.748, 7.911, 19.761], [9.105, 0.895, 23.488], [9.107, 7.891, 23.489], [2.734, 4.43, 19.928], [1.369, 9.644, 21.723], [6.62, 2.645, 21.723], [1.047, 7.894, 23.535], [6.668, 4.396, 18.156], [10.401, 9.643, 23.115], [5.472, 0.164, 13.608], [2.903, 5.989, 17.877], [2.485, 7.893, 22.008], [8.992, 1.399, 10.121], [9.106, 4.395, 23.49], [2.768, 0.818, 19.786], [9.32, 2.639, 19.367], [5.275, 0.926, 19.53], [5.303, 7.892, 19.78], [7.976, 4.417, 19.862], [0.236, 2.819, 17.751], [4.181, 6.174, 19.492], [6.157, 4.454, 14.024], [9.148, 6.138, 21.53], [3.855, 7.891, 23.481], [9.149, 9.639, 21.532], [1.046, 0.894, 23.536], [9.424, 6.098, 19.427], [0.174, 9.248, 14.712], [1.466, 4.372, 18.343], [6.621, 9.646, 21.722], [3.896, 2.641, 21.525], [1.368, 2.643, 21.72], [5.148, 6.143, 23.11], [0.037, 7.871, 19.609], [7.737, 7.894, 22.016], [2.483, 0.894, 22.008], [8.021, 2.844, 17.825], [6.294, 0.894, 23.536], [7.024, 6.301, 13.644], [0.023, 4.356, 19.765], [5.462, 2.801, 17.771], [5.148, 9.642, 23.108], [10.401, 2.643, 23.114], [8.657, 9.124, 15.578], [3.082, 9.524, 17.625], [1.37, 6.143, 21.722], [6.622, 6.145, 21.725], [4.177, 2.632, 19.408], [5.148, 2.643, 23.109], [6.295, 4.393, 23.537], [4.503, 8.399, 15.653], [6.822, 7.884, 18.226], [6.241, 2.464, 14.535], [7.735, 0.895, 22.015], [3.854, 0.892, 23.478], [3.855, 4.395, 23.48], [1.048, 4.392, 23.535], [10.401, 6.143, 23.114], [8.061, 0.878, 19.766], [1.486, 7.804, 18.12], [3.898, 6.139, 21.523], [5.266, 4.418, 19.669], [8.04, 7.848, 19.854], [9.146, 2.642, 21.532], [7.736, 4.394, 22.017], [6.295, 7.896, 23.536], [4.254, 9.655, 19.438], [8.118, 6.01, 17.818], [1.499, 1.001, 17.85], [5.519, 6.273, 17.916], [0.373, 6.066, 17.916], [7.209, 7.812, 16.118], [8.32, 4.286, 14.425], [5.055, 3.603, 12.559], [8.308, 9.432, 17.75], [4.752, 0.608, 16.258], [1.365, 10.471, 13.411], [7.955, 9.207, 13.681], [6.701, 0.977, 17.644], [0.419, 4.193, 14.243], [7.435, 0.886, 13.505], [2.788, 3.124, 15.153], [7.996, 0.507, 15.634], [4.214, 1.592, 14.217], [6.289, 4.902, 16.018], [4.172, 6.354, 15.937], [7.236, 7.596, 12.017], [2.782, 2.773, 17.959], [2.738, 10.328, 15.039], [8.03, 6.042, 15.705], [4.423, 5.529, 14.182]]}, "structure_after_r2SCAN": {"cell_angstrom": [10.5, 10.5, 29.0], "elements": "O O O Si O O Si O O Si Si Si O O Si Si O Si O Si O Si Si Si O O Si O Si O O O Si Si O O Si O O Si O O Si O O O O O O O O O O Si O Si Si O O Si O O O O O O O O Si O O O O Hf Hf O O O O O O O O Hf Hf O O Hf O O O Hf O O O O Hf Hf O O O O Hf O Hf O O O Hf O Hf Hf O O O O O Hf Hf Hf O O O Hf Hf O O Hf O Hf O O O Hf O Hf O O O O Hf O Hf O Ce O O O O O O O Sc O Ce O Ce O O Ce O Ce Ce O O Sc O", "tags": "01101111001111000100001000001101110101111011110100001100111001111000101021211221222121121211111111222211122221221211122112212211122222112112221111111111111111111111111", "positions_angstrom": [[9.99, 1.163, 5.66], [6.817, 1.063, 11.382], [1.055, 6.992, 13.484], [6.334, 0.602, 7.45], [10.44, 8.499, 9.583], [9.741, 5.256, 12.366], [9.556, 4.008, 13.376], [0.29, 10.047, 11.816], [8.33, 4.993, 8.153], [7.31, 4.896, 9.417], [1.119, 2.814, 9.078], [4.504, 8.867, 10.136], [8.345, 9.506, 10.777], [1.495, 1.735, 14.214], [10.016, 8.405, 8.041], [2.273, 7.023, 7.27], [2.165, 5.665, 6.372], [0.233, 6.5, 12.177], [5.89, 4.426, 8.736], [10.462, 2.546, 6.449], [2.137, 4.033, 8.441], [7.879, 7.685, 6.227], [3.724, 3.786, 11.612], [8.198, 4.75, 6.536], [9.816, 9.944, 7.54], [5.176, 10.099, 6.898], [4.969, 8.501, 7.12], [7.59, 0.715, 6.431], [9.236, 2.839, 10.727], [7.135, 6.207, 10.333], [8.616, 7.689, 7.664], [3.843, 2.564, 10.554], [1.815, 3.315, 14.056], [9.903, 9.059, 10.984], [2.608, 6.528, 8.795], [7.959, 3.759, 10.395], [9.007, 10.452, 6.215], [1.705, 7.354, 15.97], [3.666, 5.232, 10.884], [7.688, 0.418, 10.219], [2.862, 0.697, 12.158], [3.49, 7.952, 6.675], [0.568, 7.659, 14.89], [9.644, 7.667, 11.831], [0.168, 3.441, 10.25], [5.554, 9.315, 17.92], [8.546, 9.016, 5.463], [0.24, 9.296, 17.681], [6.987, 0.029, 8.815], [0.841, 7.789, 7.319], [8.214, 6.169, 5.693], [1.482, 3.083, 6.088], [3.357, 7.908, 10.808], [3.726, 9.49, 16.079], [6.249, 7.796, 6.382], [5.566, 3.624, 7.337], [2.751, 6.47, 10.376], [9.634, 7.045, 15.352], [1.832, 1.471, 9.651], [2.477, 4.132, 6.856], [10.492, 2.224, 8.032], [9.308, 2.702, 12.395], [5.718, 8.813, 11.188], [3.928, 10.375, 9.899], [2.387, 3.617, 12.557], [5.664, 2.043, 7.65], [4.088, 3.887, 6.709], [4.992, 8.235, 8.709], [3.115, 1.102, 10.606], [6.736, 4.058, 6.289], [1.274, 6.277, 11.004], [9.41, 3.754, 6.106], [3.724, 9.415, 21.439], [9.311, 9.423, 19.324], [2.311, 4.172, 21.924], [-0.126, 0.69, 19.421], [2.585, 7.693, 19.689], [8.932, 0.673, 23.404], [8.934, 7.669, 23.405], [2.572, 4.195, 19.831], [1.196, 9.422, 21.639], [6.447, 2.423, 21.639], [0.874, 7.673, 23.451], [6.509, 4.188, 18.064], [10.228, 9.421, 23.031], [5.388, 0.084, 13.551], [2.729, 5.784, 17.799], [2.312, 7.672, 21.924], [8.996, 1.382, 10.066], [8.933, 4.173, 23.406], [2.598, 0.596, 19.691], [9.163, 2.422, 19.299], [5.107, 0.732, 19.458], [5.138, 7.665, 19.686], [7.813, 4.206, 19.776], [0.072, 2.58, 17.7], [4.023, 5.96, 19.398], [6.176, 4.373, 13.928], [8.975, 5.916, 21.447], [3.682, 7.669, 23.397], [8.976, 9.417, 21.448], [0.873, 0.673, 23.452], [9.256, 5.88, 19.358], [0.104, 9.225, 14.708], [1.297, 4.152, 18.254], [6.448, 9.424, 21.639], [3.722, 2.419, 21.441], [1.194, 2.422, 21.636], [4.975, 5.922, 23.026], [-0.124, 7.643, 19.548], [7.564, 7.673, 21.932], [2.31, 0.673, 21.924], [7.867, 2.623, 17.76], [6.121, 0.672, 23.452], [7.178, 6.136, 13.576], [-0.136, 4.138, 19.689], [5.3, 2.602, 17.68], [4.975, 9.421, 23.024], [10.228, 2.421, 23.03], [8.57, 8.99, 15.573], [2.92, 9.321, 17.554], [1.197, 5.921, 21.638], [6.449, 5.923, 21.641], [4.018, 2.437, 19.31], [4.975, 2.421, 23.025], [6.122, 4.171, 23.453], [4.404, 8.078, 15.773], [6.635, 7.663, 18.112], [6.152, 2.35, 14.474], [7.562, 0.673, 21.931], [3.68, 0.67, 23.395], [3.682, 4.173, 23.396], [0.875, 4.171, 23.451], [10.228, 5.921, 23.03], [7.889, 0.662, 19.686], [1.33, 7.571, 18.056], [3.724, 5.917, 21.44], [5.116, 4.211, 19.589], [7.858, 7.626, 19.754], [8.973, 2.42, 21.448], [7.563, 4.172, 21.933], [6.122, 7.674, 23.452], [4.102, 9.446, 19.365], [7.972, 5.8, 17.737], [1.335, 0.761, 17.802], [5.35, 6.033, 17.807], [0.198, 5.844, 17.834], [7.143, 7.628, 16.03], [8.321, 4.093, 14.375], [5.006, 3.532, 12.538], [8.132, 9.244, 17.694], [4.612, 0.368, 16.207], [1.416, 10.438, 13.402], [7.888, 9.099, 13.67], [6.575, 0.764, 17.607], [0.396, 4.048, 14.28], [7.363, 0.782, 13.48], [2.948, 3.688, 15.13], [7.906, 0.374, 15.622], [4.153, 1.475, 14.282], [6.221, 4.718, 15.907], [3.963, 5.987, 15.784], [7.159, 7.555, 12.043], [2.625, 2.547, 17.839], [2.746, 9.975, 14.873], [8.009, 5.884, 15.654], [4.611, 5.692, 13.963]]}, "run_times": ["melt and quench of 2 cells with the learned potential PET-MAD, 64 runs (167 atoms): 2,553 to 7,236 s each on 4 vCPUs (AMD EPYC, Intel Xeon).", "r²SCAN relaxation, 128 runs (167 atoms): 514 to 8,829 s each on 16 vCPUs (AMD EPYC, Intel Xeon).", "HSE06 single point, 4 runs (167 atoms): 463 to 1,348 s each on 16 vCPUs (AMD EPYC, Intel Xeon)."]}